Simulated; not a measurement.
{"formula": "CuZn2Ga", "space_group": "P4/mmm", "property": "relaxed structure and formation energy", "method": {"name": "r²SCAN", "program": "dft", "known_error": "On alloys and other crystals with few anions or none in our tests, it missed measured formation enthalpies by 0.05 eV per atom and volumes by 1.5% on average. Its competing phases and elements may have used any of our builds. Put on one zero, their energies agreed within 0.13 meV per atom in nine of ten, but about one magnetic run in fifty ended in another state."}, "notes": ["A learned potential took the relaxation's first steps, and DFT finished it. No distortion of lower symmetry was looked for, except any that an order of spins or orbitals brings, so the crystal may be unstable against one.", "The hull is built from a list of measured and predicted phases of these elements, in the same method. Most of those were relaxed by a learned potential and then loosely by DFT, which in a few left the potential's cell as it was.", "In our tests the cohesive energies of 22 transition metals missed by 0.4 eV per atom on average, and a compound carries its elements' errors in proportion.", "The states at the Fermi level are averaged over about 0.1 eV.", "The formation energy is relative to fcc Cu, hcp Zn and α-Ga.", "Our list of phases has no other structure of this formula, so none was compared."], "structure": {"cell": {"a": 3.31, "c": 5.153}, "sites": [["Cu", "1a", 0, 0, 0], ["Zn", "2h", 0.5, 0.5, 0.2408], ["Ga", "1b", 0, 0, 0.5]], "relaxed_in": "r²SCAN", "before_relaxation": {"source": "a calculated one from the Alexandria database", "space_group": "P4/mmm", "cell": {"a": 3.362, "c": 5.248}, "sites": [["Cu", "1a", 0, 0, 0], ["Zn", "2h", 0.5, 0.5, 0.2387], ["Ga", "1b", 0, 0, 0.5]]}}, "values": {"formation_energy_eV_per_atom": 0.01, "energy_above_hull_meV_per_atom": 97, "cohesive_energy_eV_per_atom": 2.41, "band_gap_eV": 0.0, "states_at_fermi_level_per_eV_per_atom": 0.27, "unenhanced_sommerfeld_coefficient_mJ_per_K2_per_mol_of_atoms": 0.63, "density_g_per_cm3": 7.76, "volume_Å3_per_atom": 14.12, "magnetic_order": "none", "dimensions_of_bonding": 3, "is_polar": false, "nearest_neighbours_Å": {"Zn–Zn": 2.48, "Cu–Ga": 2.58}, "neighbours": {"Cu": "2 Ga at 2.58 Å and 8 Zn at 2.65 Å", "Zn": "2 Zn at 2.48 and 2.67 Å, 4 Cu at 2.65 Å and 4 Ga at 2.69 Å", "Ga": "2 Cu at 2.58 Å and 8 Zn at 2.69 Å"}, "shortest_distances_of_other_pairs_Å": {"Cu–Cu": 3.31, "Ga–Ga": 3.31}, "lowest_mixture_of_other_formulas": [{"formula": "Cu17Zn35", "space_group": "P1", "share_of_atoms": 0.743, "formation_energy_eV_per_atom": -0.115, "structure_is_from": "the Materials Project"}, {"formula": "Ga", "share_of_atoms": 0.236}, {"formula": "CuGa2", "space_group": "Fm-3m", "share_of_atoms": 0.021, "formation_energy_eV_per_atom": -0.099, "structure_is_by_analogy": true}], "energy_above_that_mixture_meV_per_atom": 97}, "notes_on_the_results": {"notes": ["The CuGa₂ in the mixture lies 21 meV per atom below a measured form, which is in space group P4/mmm (COD 1524302).", "No lower state came from starting with parallel spins."]}, "run_times": {"relaxation_and_ground_state": ["The learned potential PET-MAD, first guess at the structure, which DFT may not use (4 atoms): 12 s on 4 vCPUs (AMD EPYC).", "r²SCAN single point, 4 runs (4 atoms): from 6 s (576 k-points, light settings) to 11 s (576 k-points, spin-polarised, light settings) on 4 vCPUs (Intel Xeon), summing to 33 s.", "r²SCAN relaxation (4 atoms, 640 k-points, 5 steps): 13 s on 4 vCPUs (Intel Xeon).", "r²SCAN relaxation (4 atoms, 3,528 k-points, 6 steps): 12 s on 16 vCPUs (Intel Xeon).", "r²SCAN single point with band energies (4 atoms, 720 k-points, bands at 333 k-points): 19 s on 4 vCPUs (Intel Xeon).", "Together these used 8.3 vCPU-minutes."]}}